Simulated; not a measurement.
{"formula": "Ga2GeTe4", "space_group": "I-4", "property": "dielectric response", "method": {"name": "r²SCAN perturbation theory for the field, and r²SCAN+rVV10 finite displacements for the vibrations, at 0 K", "program": "dft", "known_error": "In our tests against measurements, in r²SCAN, electronic permittivities of main-group and closed-shell compounds were typically 4% too high (65 crystals), and static ones under 20 were 4% off (85, mostly measured at room temperature)."}, "notes": ["The indices and the reflectance, at normal incidence, hold well below the gap and above the vibrations, and the polarisability is by Clausius and Mossotti's relation. A single permittivity is a mean over directions, and the single index and the reflectance follow from the mean electronic permittivity. The principal indices are listed lowest first, and the birefringence is their spread.", "Tensors have x along a and y in the plane of a and b, and a Born tensor is that of the atom at its site's listed position, with a row for each direction of the field. An element's sites are numbered in the structure's order.", "The listed frequencies are harmonic, at Γ and transverse, with each degenerate set given once. Stability away from Γ wasn't calculated.", "The values leave out spin–orbit coupling."], "caution": "Some of these results are doubtful; see the notes after them.", "values": {"static_permittivity": 16.1, "electronic_permittivity": 11.5, "ionic_permittivity": 4.59, "refractive_index": 3.39, "principal_refractive_indices": [3.16, 3.501, 3.501], "birefringence": 0.341, "reflectance_below_the_gap": 0.297, "electronic_polarisability_Å3_per_formula_unit": 42.8, "static_permittivity_tensor": [[17.7, 0, 0], [0, 17.7, 0], [0, 0, 13.0]], "electronic_permittivity_tensor": [[12.3, 0, 0], [0, 12.3, 0], [0, 0, 9.99]], "born_charges_e": [{"site": "Ga1", "mean": 2.48, "tensor": [[2.8, 0.51, 0], [-0.51, 2.8, 0], [0, 0, 1.82]]}, {"site": "Ga2", "mean": 2.53, "tensor": [[2.39, 0.04, 0], [-0.04, 2.39, 0], [0, 0, 2.79]]}, {"site": "Ge", "mean": 2.19, "tensor": [[2.75, -0.45, 0], [0.45, 2.75, 0], [0, 0, 1.09]]}, {"site": "Te", "mean": -1.8, "tensor": [[-1.9, -0.99, 0], [-0.94, -2.07, -0.93], [0.19, -0.74, -1.43]]}], "infrared_active_frequencies_cm-1": [40, 61, 71, 85, 142, 162, 167, 193, 195, 205], "permittivity_that_each_adds": [1.2, 0.34, 0.26, 0.07, 1.06, 0.43, 0.06, 0.63, 0.09, 0.45], "other_optical_frequencies_cm-1": [91, 116, 138], "highest_polar_longitudinal_frequency_cm-1": 215}, "structure": {"cell": {"a": 6.429, "c": 11.164}, "sites": [["Ga", "2a", 0, 0, 0], ["Ga", "2c", 0, 0.5, 0.25], ["Ge", "2b", 0, 0, 0.5], ["Te", "8g", 0.2245, 0.2378, 0.8591]], "relaxed_in": "r²SCAN+rVV10", "starting_structure": "a calculated one from the Open Quantum Materials Database"}, "ground_state": {"method": "r²SCAN+rVV10", "program": "dft", "energy_above_hull_meV_per_atom": 109, "magnetic_order": "none"}, "notes_on_the_results": {"notes": ["The least direct gap is only 1.29 eV in r²SCAN+rVV10, whose gaps are usually too narrow, so the electronic permittivity and the figures that grow with it may be too large. In our tests r²SCAN's ε∞ was 7% above measurement in GaAs, but 29% in Cu₂O, whose band edge has d states.", "Of the 4.59 that the ions add to the mean permittivity, 1.20 comes from the vibration at 40 cm⁻¹ (kinetic energy 87% Te), 1.06 from that at 142 cm⁻¹ (78% Ge and 20% Te) and 0.63 from that at 193 cm⁻¹ (63% Ga and 36% Te). The polar vibrations' mean frequency, weighted by what each adds and taken over inverse squares, is 68 cm⁻¹.", "The lowest optical vibration's kinetic energy is 87% Te, and the highest one's 78% Ga and 21% Te.", "In this method a strain lowers the structure's energy, so it is mechanically unstable, and these values are for it undistorted.", "With so narrow a gap the electronic permittivity can be far off.", "The remaining notes are on the crystal's structure and ground state.", "In r²SCAN+rVV10, a gap as narrow as this crystal's is often half the real one, or less."]}, "run_times": {"this_property": ["r²SCAN+rVV10 finite-difference Γ-point phonons with their ground state (7 atoms, 5×5×5 k-mesh): 92 s on 16 vCPUs (Intel Xeon).", "r²SCAN DFPT permittivity and Born charges with their ground state (7 atoms, 5×5×5 k-mesh, further k-points of its own for the field's response): 47 s on 16 vCPUs (Intel Xeon).", "Together these used 37 vCPU-minutes."]}}